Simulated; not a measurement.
{"formula": "GeF3", "space_group": "P4_2/mcm", "property": "band gap", "method": {"name": "HSE06, without phonons or spin–orbit coupling, but for the values that name the coupling", "program": "dft"}, "caution": "The crystal's structure or ground state is in some doubt; see the notes after the results.", "values": {"band_gap_eV": 5.42, "gap_type": "direct", "valence_top_at": "X", "conduction_bottom_at": "X", "least_direct_gap_eV": 5.42, "band_gap_with_spin_orbit_eV": 5.41}, "structure": {"cell": {"a": 4.68, "c": 8.794}, "sites": [["Ge", "2a", 0, 0, 0], ["Ge", "2d", 0.5, 0.5, 0.25], ["F", "4i", 0.2709, 0.2709, 0], ["F", "8o", 0.1969, 0.1969, 0.3564]], "relaxed_in": "r²SCAN", "starting_structure": "a guess, made by putting other elements into another crystal's structure, and relaxing or resizing it with learned potentials"}, "ground_state": {"method": "r²SCAN", "program": "dft", "energy_above_hull_meV_per_atom": 52, "band_gap_eV": 4.47, "magnetic_order": "none"}, "notes_on_the_results": {"notes": ["The gap with spin–orbit coupling is HSE06's, less the 0.01 eV that the coupling takes from the gap in r²SCAN on this structure.", "The remaining notes are on the crystal's structure and ground state.", "Another structure of this formula, one built by analogy in space group Fm-3m, lies 18 meV per atom below the crystal."], "on_the_method": {"known_error": "In our tests on ten ionic halides to which it gave 4 to 6 eV, HSE06 was 1.1 to 2.6 eV narrower than the measured band gap."}}, "run_times": {"this_property": ["HSE06 single point with band energies (16 atoms, 32 k-points, bands at 1 k-point): 11 s on 16 vCPUs (AMD EPYC).", "r²SCAN+SOC single point with band energies (16 atoms, 75 k-points, with a search for the band edges over many further k-points): 8 s on 16 vCPUs (AMD EPYC).", "Together these used 5.1 vCPU-minutes.", "Of these, the runs added for a study of the band edges with spin–orbit coupling (methods run: r²SCAN+SOC) used 2.1 vCPU-minutes.", "A calculation may also rest on runs that weren't added for it."]}}